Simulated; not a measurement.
{"formula": "C13H10FNO", "space_group": "P2_1", "property": "band gap", "method": {"name": "HSE06, without phonons or spin–orbit coupling, but for the values that name the coupling", "program": "dft", "known_error": ""}, "notes": ["HSE06's band edges were sought on its k-mesh, at points where the ground state's bands lie at or near their edges, and where its own levels pointed to a narrower gap. So a place that symmetry doesn't fix is usually taken from those bands, and is only rough.", "Coordinates of k are in the reciprocal axes of the conventional cell."], "values": {"band_gap_eV": 3.6, "gap_type": "indirect", "valence_top_at": "Γ", "conduction_bottom_at": "near k = (0.49, 0.37, −0.48)", "least_direct_gap_eV": 3.77, "least_direct_gap_at": "zone-boundary point k = (0.5, 0, −0.5)", "band_gap_with_spin_orbit_eV": 3.6}, "structure": {"cell": {"a": 5.447, "b": 6.122, "c": 14.561, "beta": 98.57}, "sites": [["C", "2a", -0.01, 0, 0.1751], ["C", "2a", 0.0332, 0.6927, 0.8756], ["C", "2a", 0.1424, 0.2474, 0.0677], ["C", "2a", 0.1825, 0.169, 0.4348], ["C", "2a", 0.1921, 0.8613, 0.1714], ["C", "2a", 0.1996, 0.3471, 0.3778], ["C", "2a", 0.3396, 0.1062, 0.0626], ["C", "2a", 0.3551, 0.0016, 0.4359], ["C", "2a", 0.3672, 0.9144, 0.1142], ["C", "2a", 0.3811, 0.3671, 0.3204], ["C", "2a", 0.4123, 0.5525, 0.2562], ["C", "2a", 0.4454, 0.6979, 0.6753], ["C", "2a", 0.457, 0.5169, 0.619], ["H", "2a", 0.0469, 0.6322, 0.2509], ["H", "2a", 0.0374, 0.1647, 0.4781], ["H", "2a", 0.1476, 0.4532, 0.782], ["H", "2a", 0.124, 0.3981, 0.0281], ["H", "2a", 0.1877, 0.8015, 0.8704], ["H", "2a", 0.3442, 0.8609, 0.4804], ["H", "2a", 0.3006, 0.7148, 0.7182], ["H", "2a", 0.3216, 0.387, 0.6186], ["H", "2a", 0.4771, 0.1451, 0.0185], ["H", "2a", 0.5236, 0.8082, 0.1114], ["O", "2a", 0.3841, 0.0867, 0.7681], ["N", "2a", 0.2065, 0.6735, 0.2272], ["F", "2a", 0.0328, 0.51, 0.3814]], "relaxed_in": "r²SCAN+rVV10", "starting_structure": "a measured one from the Crystallography Open Database"}, "ground_state": {"method": "r²SCAN+rVV10", "program": "dft", "energy_above_hull_meV_per_atom": 225, "band_gap_eV": 2.88, "magnetic_order": "none"}, "notes_on_the_results": {"notes": ["Spin–orbit coupling doesn't change the gap in r²SCAN on this structure, and so is taken not to change HSE06's.", "The remaining notes are on the crystal's structure and ground state.", "Its volume ends 8% smaller and its cell's c ends 6% shorter than in the measured structure from which it began. The calculation leaves out thermal and zero-point expansion."]}, "run_times": {"this_property": ["HSE06 single point with band energies (52 atoms, 24 k-points, bands at 5 k-points): 48 s on 32 vCPUs (Intel Xeon).", "r²SCAN single point, 2 runs (52 atoms): 8 s (24 k-points) and 40 s (80 k-points) on 16 vCPUs (Intel Xeon).", "r²SCAN single point with band energies, 3 runs (52 atoms, 24 k-points): from 9 s (bands at 36 k-points) to 32 s (bands at 61 k-points) on 16 vCPUs, summing to 60 s.", "r²SCAN+SOC single point with band energies (52 atoms, 24 k-points, with a search for the band edges over many further k-points): 2.3 min on 16 vCPUs (Intel Xeon).", "Together these used 91 vCPU-minutes.", "Of these, the runs added for a study of the band edges with spin–orbit coupling (methods run: r²SCAN, r²SCAN+SOC) used 65 vCPU-minutes.", "A calculation may also rest on runs that weren't added for it."]}}